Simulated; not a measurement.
{"series": "Core levels of the products of the adsorption of ZrCl4 on the metals, nitrides and oxides that meet in selective deposition", "what_changes": "the surface", "about": "These values are gathered from the members' own records, and the series may have further members that aren't given here. A pair of members is compared in the methods that have both. The methods disagree on it if two put it in opposite orders, each by more than any stated margin, and it's otherwise too close to tell if one is within that margin. Signs are counted likewise. A percentage is null where the mean size is within the margin. Agreement between methods doesn't show that they're right.", "quantities": [{"quantity": "Zr 3d5/2 binding energy from the clean face's vacuum level, in eV", "methods_and_checks": ["Plane-wave PAW DFT in VASP 6.6.1, as the difference of total energies with and without a core hole, corrected on a surface for the hole's periodic images. Each functional takes the same structure, which r²SCAN+rVV10 in our DFT code relaxed, mostly from a learned potential's proposal. Each element's binding energies are tied to one measured line, so the functionals' agreement on their size shows little, and it's their changes between members that test them. The runs have a frozen core, and on our test molecules r²SCAN's 2p shifts of Al, Si, P and S were on average 6 to 7% larger than all-electron PySCF's, by up to 0.6 eV, and some metals' were off by as large a share or more. A small shift whose initial- and final-state parts nearly cancel can be off by a larger one. A member with unlike atoms of an element gives the sort that its note names. Unless the quantity names an element, that atom can be of another element from one member to the next, as the one that binds comes first. Outside metals each face has its own zero, its vacuum level, so a change of binding energy between faces includes that of their potentials, and spectra wouldn't show it as it stands. Members can differ in their site and coverage, and their own records have the known errors."], "members": [{"member": "hydroxylated monoclinic HfO₂(-111), with 2.3 terminal OH and 2.3 bridging OH per nm²", "note": "3d5/2 of Zr in Cl3Zr, bonded to 3 Cl, and to 3 O of the surface; its sort is unchecked against measurements", "r²SCAN": 187.19, "HSE06": 187.23, "PBEsol": 186.79}, {"member": "amorphous SiO₂ with 4.1 Si–CH₃ per nm²", "note": "3d5/2 of Zr in Cl3Zr, bonded to 3 Cl, and to O of the surface; its sort is unchecked against measurements", "r²SCAN": 187.87, "HSE06": 187.89, "PBEsol": 187.46}], "agreement": {"margin": 0.1, "all methods": {"on_each_member's_sign": {"agree": 2, "disagree": 0}, "on_each_pair's_order": {"agree": 1, "disagree": 0}}, "HSE06 against r²SCAN": {"on_each_member's_sign": {"agree": 2, "disagree": 0}, "on_each_pair's_order": {"agree": 1, "disagree": 0}, "mean_difference": 0.03, "mean_absolute_difference_as_percent_of_the_mean_size": 0.0, "mean_absolute_difference_in_changes_between_members_as_percent_of_their_mean_size": 2.9}, "PBEsol against r²SCAN": {"on_each_member's_sign": {"agree": 2, "disagree": 0}, "on_each_pair's_order": {"agree": 1, "disagree": 0}, "mean_difference": -0.405, "mean_absolute_difference_as_percent_of_the_mean_size": 0.2, "mean_absolute_difference_in_changes_between_members_as_percent_of_their_mean_size": 1.5}}}, {"quantity": "shift from free ZrCl4's Zr bonded to 4 Cl, in eV", "methods_and_checks": ["Plane-wave PAW DFT in VASP 6.6.1, as the difference of total energies with and without a core hole, corrected on a surface for the hole's periodic images. Each functional takes the same structure, which r²SCAN+rVV10 in our DFT code relaxed, mostly from a learned potential's proposal. Each element's binding energies are tied to one measured line, so the functionals' agreement on their size shows little, and it's their changes between members that test them. The runs have a frozen core, and on our test molecules r²SCAN's 2p shifts of Al, Si, P and S were on average 6 to 7% larger than all-electron PySCF's, by up to 0.6 eV, and some metals' were off by as large a share or more. A small shift whose initial- and final-state parts nearly cancel can be off by a larger one. A member with unlike atoms of an element gives the sort that its note names. Unless the quantity names an element, that atom can be of another element from one member to the next, as the one that binds comes first. Outside metals each face has its own zero, its vacuum level, so a change of binding energy between faces includes that of their potentials, and spectra wouldn't show it as it stands. Members can differ in their site and coverage, and their own records have the known errors."], "members": [{"member": "hydroxylated monoclinic HfO₂(-111), with 2.3 terminal OH and 2.3 bridging OH per nm²", "note": "3d5/2 of Zr in Cl3Zr, bonded to 3 Cl, and to 3 O of the surface; counted from free ZrCl4's Zr bonded to 4 Cl; its sort is unchecked against measurements", "r²SCAN": -2.16, "HSE06": -2.12, "PBEsol": -2.17}, {"member": "amorphous SiO₂ with 4.1 Si–CH₃ per nm²", "note": "3d5/2 of Zr in Cl3Zr, bonded to 3 Cl, and to O of the surface; counted from free ZrCl4's Zr bonded to 4 Cl; its sort is unchecked against measurements", "r²SCAN": -1.48, "HSE06": -1.46, "PBEsol": -1.5}], "agreement": {"margin": 0.1, "all methods": {"on_each_member's_sign": {"agree": 2, "disagree": 0}, "on_each_pair's_order": {"agree": 1, "disagree": 0}}, "HSE06 against r²SCAN": {"on_each_member's_sign": {"agree": 2, "disagree": 0}, "on_each_pair's_order": {"agree": 1, "disagree": 0}, "mean_difference": 0.03, "mean_absolute_difference_as_percent_of_the_mean_size": 1.6, "mean_absolute_difference_in_changes_between_members_as_percent_of_their_mean_size": 2.9}, "PBEsol against r²SCAN": {"on_each_member's_sign": {"agree": 2, "disagree": 0}, "on_each_pair's_order": {"agree": 1, "disagree": 0}, "mean_difference": -0.015, "mean_absolute_difference_as_percent_of_the_mean_size": 0.8, "mean_absolute_difference_in_changes_between_members_as_percent_of_their_mean_size": 1.5}}}, {"quantity": "Cl 2p3/2 binding energy from the clean face's vacuum level, in eV", "methods_and_checks": ["Plane-wave PAW DFT in VASP 6.6.1, as the difference of total energies with and without a core hole, corrected on a surface for the hole's periodic images. Each functional takes the same structure, which r²SCAN+rVV10 in our DFT code relaxed, mostly from a learned potential's proposal. Each element's binding energies are tied to one measured line, so the functionals' agreement on their size shows little, and it's their changes between members that test them. The runs have a frozen core, and on our test molecules r²SCAN's 2p shifts of Al, Si, P and S were on average 6 to 7% larger than all-electron PySCF's, by up to 0.6 eV, and some metals' were off by as large a share or more. A small shift whose initial- and final-state parts nearly cancel can be off by a larger one. A member with unlike atoms of an element gives the sort that its note names. Unless the quantity names an element, that atom can be of another element from one member to the next, as the one that binds comes first. Outside metals each face has its own zero, its vacuum level, so a change of binding energy between faces includes that of their potentials, and spectra wouldn't show it as it stands. Members can differ in their site and coverage, and their own records have the known errors."], "members": [{"member": "hydroxylated monoclinic HfO₂(-111), with 2.3 terminal OH and 2.3 bridging OH per nm²", "note": "2p3/2 of Cl, bonded to Hf of the surface; its sort is unchecked against measurements", "r²SCAN": 202.59, "HSE06": 202.57, "PBEsol": 202.68}, {"member": "amorphous SiO₂ with 4.1 Si–CH₃ per nm²", "note": "2p3/2 of Cl, bonded to Si of the surface; its sort is unchecked against measurements", "r²SCAN": 204.7, "HSE06": 204.69, "PBEsol": 204.65}], "agreement": {"margin": 0.1, "all methods": {"on_each_member's_sign": {"agree": 2, "disagree": 0}, "on_each_pair's_order": {"agree": 1, "disagree": 0}}, "HSE06 against r²SCAN": {"on_each_member's_sign": {"agree": 2, "disagree": 0}, "on_each_pair's_order": {"agree": 1, "disagree": 0}, "mean_difference": -0.015, "mean_absolute_difference_as_percent_of_the_mean_size": 0.0, "mean_absolute_difference_in_changes_between_members_as_percent_of_their_mean_size": 0.5}, "PBEsol against r²SCAN": {"on_each_member's_sign": {"agree": 2, "disagree": 0}, "on_each_pair's_order": {"agree": 1, "disagree": 0}, "mean_difference": 0.02, "mean_absolute_difference_as_percent_of_the_mean_size": 0.0, "mean_absolute_difference_in_changes_between_members_as_percent_of_their_mean_size": 6.6}}}, {"quantity": "shift from free ZrCl4's Cl bonded to Zr, in eV", "methods_and_checks": ["Plane-wave PAW DFT in VASP 6.6.1, as the difference of total energies with and without a core hole, corrected on a surface for the hole's periodic images. Each functional takes the same structure, which r²SCAN+rVV10 in our DFT code relaxed, mostly from a learned potential's proposal. Each element's binding energies are tied to one measured line, so the functionals' agreement on their size shows little, and it's their changes between members that test them. The runs have a frozen core, and on our test molecules r²SCAN's 2p shifts of Al, Si, P and S were on average 6 to 7% larger than all-electron PySCF's, by up to 0.6 eV, and some metals' were off by as large a share or more. A small shift whose initial- and final-state parts nearly cancel can be off by a larger one. A member with unlike atoms of an element gives the sort that its note names. Unless the quantity names an element, that atom can be of another element from one member to the next, as the one that binds comes first. Outside metals each face has its own zero, its vacuum level, so a change of binding energy between faces includes that of their potentials, and spectra wouldn't show it as it stands. Members can differ in their site and coverage, and their own records have the known errors."], "members": [{"member": "hydroxylated monoclinic HfO₂(-111), with 2.3 terminal OH and 2.3 bridging OH per nm²", "note": "2p3/2 of Cl, bonded to Hf of the surface; counted from free ZrCl4's Cl bonded to Zr; its sort is unchecked against measurements", "r²SCAN": -3.41, "HSE06": -3.46, "PBEsol": -3.33}, {"member": "amorphous SiO₂ with 4.1 Si–CH₃ per nm²", "note": "2p3/2 of Cl, bonded to Si of the surface; counted from free ZrCl4's Cl bonded to Zr; its sort is unchecked against measurements", "r²SCAN": -1.29, "HSE06": -1.34, "PBEsol": -1.36}], "agreement": {"margin": 0.1, "all methods": {"on_each_member's_sign": {"agree": 2, "disagree": 0}, "on_each_pair's_order": {"agree": 1, "disagree": 0}}, "HSE06 against r²SCAN": {"on_each_member's_sign": {"agree": 2, "disagree": 0}, "on_each_pair's_order": {"agree": 1, "disagree": 0}, "mean_difference": -0.05, "mean_absolute_difference_as_percent_of_the_mean_size": 2.1, "mean_absolute_difference_in_changes_between_members_as_percent_of_their_mean_size": 0.0}, "PBEsol against r²SCAN": {"on_each_member's_sign": {"agree": 2, "disagree": 0}, "on_each_pair's_order": {"agree": 1, "disagree": 0}, "mean_difference": 0.005, "mean_absolute_difference_as_percent_of_the_mean_size": 3.2, "mean_absolute_difference_in_changes_between_members_as_percent_of_their_mean_size": 7.1}}}, {"quantity": "shift from the substrate's own line, of a surface atom that the species has changed, in eV", "methods_and_checks": ["Plane-wave PAW DFT in VASP 6.6.1, as the difference of total energies with and without a core hole, corrected on a surface for the hole's periodic images. Each functional takes the same structure, which r²SCAN+rVV10 in our DFT code relaxed, mostly from a learned potential's proposal. Each element's binding energies are tied to one measured line, so the functionals' agreement on their size shows little, and it's their changes between members that test them. The runs have a frozen core, and on our test molecules r²SCAN's 2p shifts of Al, Si, P and S were on average 6 to 7% larger than all-electron PySCF's, by up to 0.6 eV, and some metals' were off by as large a share or more. A small shift whose initial- and final-state parts nearly cancel can be off by a larger one. A member with unlike atoms of an element gives the sort that its note names. Unless the quantity names an element, that atom can be of another element from one member to the next, as the one that binds comes first. Outside metals each face has its own zero, its vacuum level, so a change of binding energy between faces includes that of their potentials, and spectra wouldn't show it as it stands. Members can differ in their site and coverage, and their own records have the known errors."], "members": [{"member": "hydroxylated monoclinic HfO₂(-111), with 2.3 terminal OH and 2.3 bridging OH per nm²", "note": "4f7/2 of surface Hf bonded to 6 O, and to Cl of the species; its sort is unchecked against measurements", "r²SCAN": 0.09, "HSE06": 0.1, "PBEsol": 0.08}, {"member": "amorphous SiO₂ with 4.1 Si–CH₃ per nm²", "note": "2p3/2 of surface Si bonded to 2 O and C, and to Cl of the species; its sort is unchecked against measurements", "r²SCAN": -0.5, "HSE06": -0.47, "PBEsol": -0.46}], "agreement": {"margin": 0.1, "all methods": {"on_each_member's_sign": {"agree": 1, "disagree": 0, "too_close_to_tell": 1}, "on_each_pair's_order": {"agree": 1, "disagree": 0}}, "HSE06 against r²SCAN": {"on_each_member's_sign": {"agree": 1, "disagree": 0, "too_close_to_tell": 1}, "on_each_pair's_order": {"agree": 1, "disagree": 0}, "mean_difference": 0.02, "mean_absolute_difference_as_percent_of_the_mean_size": 6.8, "mean_absolute_difference_in_changes_between_members_as_percent_of_their_mean_size": 3.4}, "PBEsol against r²SCAN": {"on_each_member's_sign": {"agree": 1, "disagree": 0, "too_close_to_tell": 1}, "on_each_pair's_order": {"agree": 1, "disagree": 0}, "mean_difference": 0.015, "mean_absolute_difference_as_percent_of_the_mean_size": 8.5, "mean_absolute_difference_in_changes_between_members_as_percent_of_their_mean_size": 8.5}}}]}